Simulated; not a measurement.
{"series": "Capture at the (+1/0) level of interstitial Zn, in several hosts", "what_changes": "the host", "about": "These values are gathered from the members' own records, and the series may have further members that aren't given here. A pair of members is compared in the methods that have both. The methods disagree on it if two put it in opposite orders, each by more than any stated margin, and it's otherwise too close to tell if one is within that margin. Signs are counted likewise. A percentage is null where the mean size is within the margin. Agreement between methods doesn't show that they're right.", "quantities": [{"quantity": "the level above the valence band, in eV", "methods_and_checks": ["DFT, in supercells of 120 to 224 sites, with the screened hybrid HSE06, r²SCAN with 1/ε∞ of exact exchange (DD-r²SCAN), the middle-range hybrid HISS and plain r²SCAN. Each has its own band edges and its own curves, along the line between the two charges' minima. A small v is a vacancy. HSE06's levels passed their lab check, missing 55 measured ones, mostly in Si, Ge and GaN, by 0.13 eV on average (10% of the gap), while HISS's and r²SCAN's failed it. HSE06's differences within a host missed by 0.14 eV, nearly their own mean size, its only three in oxides were about 0.4 eV too shallow, and no gate oxide or silicon nitride was checked."], "members": [{"member": "Zn_i in germanium", "HSE06": 0.44, "DD-r²SCAN": 0.36, "HISS": 0.65, "r²SCAN": 0.19}, {"member": "Zn_i in SiGe, ordered as zinc blende (the real alloy is random)", "HSE06": 0.55, "DD-r²SCAN": 0.48, "HISS": 0.77, "r²SCAN": 0.25}, {"member": "Zn_i in silicon", "HSE06": 0.72, "HISS": 0.97, "r²SCAN": 0.39}]}, {"quantity": "the mean of the two charges' relaxation energies, in eV", "methods_and_checks": ["DFT, in supercells of 120 to 224 sites, with the screened hybrid HSE06, r²SCAN with 1/ε∞ of exact exchange (DD-r²SCAN), the middle-range hybrid HISS and plain r²SCAN. Each has its own band edges and its own curves, along the line between the two charges' minima. A small v is a vacancy. These missed their lab check: 20 in HSE06, mostly in GaN, were too large by 0.17 eV on average (53% of their mean), as an offset and not a factor, though changes within a host were good to 28%."], "members": [{"member": "Zn_i in germanium"}, {"member": "Zn_i in SiGe, ordered as zinc blende (the real alloy is random)", "HSE06": 0.02, "DD-r²SCAN": 0.02, "HISS": 0.02, "r²SCAN": 0.02}, {"member": "Zn_i in silicon"}]}, {"quantity": "the classical barrier to capturing a hole, in eV, where the level is in the gap and the curves give one under 2.5", "methods_and_checks": ["DFT, in supercells of 120 to 224 sites, with the screened hybrid HSE06, r²SCAN with 1/ε∞ of exact exchange (DD-r²SCAN), the middle-range hybrid HISS and plain r²SCAN. Each has its own band edges and its own curves, along the line between the two charges' minima. A small v is a vacancy. These missed their lab check: half of 16 in HSE06 were 0.12 to 2.3 eV where the measured activation energy is under 0.09, so a high one doesn't show that the real capture is slow."], "members": [{"member": "Zn_i in germanium", "note": "HSE06's is over 2.5."}, {"member": "Zn_i in SiGe, ordered as zinc blende (the real alloy is random)", "note": "HSE06's is over 2.5."}, {"member": "Zn_i in silicon", "note": "HSE06's is over 2.5."}]}]}